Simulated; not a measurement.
{"formula": "C10H8Er2N4O14S", "space_group": "C2/c", "property": "refractive index and optical absorption", "method": {"name": "r²SCAN+rVV10 by independent particles, moved to HSE06's gap, without excitons, local fields, phonons or spin–orbit coupling", "program": "our DFT code", "known_error": "We have no test with 4f electrons held in the core, and in our tests on 54 other crystals with direct gaps over 1.2 eV, it missed the refractive index measured below the gap by 3% on average."}, "notes": ["Local fields would lower the index and the absorption most for light polarised perpendicular to its layers. In our tests on four layered semiconductors, that index less the one within the layers was 0.2 to 0.6 too high, so a large birefringence may be half the real one, and a small one many times too small or of the wrong sign. The 4f electrons of Er are held in the core, so every transition from or to them is missing, and the real crystal can absorb light below these onsets.", "Coordinates of k are in the reciprocal axes of the conventional cell.", "The remaining notes are on the crystal's structure and ground state.", "Er is calculated as trivalent, with its 4f electrons held in the core, so their moment and levels are left out. Its PAW file is pslibrary's, regenerated with an added f projector that was set by agreement with VASP.", "The gap in r²SCAN+rVV10 is usually too narrow, but the 4f levels that are left out, above all Pr's and Tb's, can really lie inside a wide gap, and make the real one narrower still."], "values": {"refractive_index_at_long_wavelengths": 1.72, "electronic_permittivity": 2.95, "refractive_index_at_589_nm": 1.75, "refractive_index_at_589_nm_by_polarisation": {"at 31° from a": 1.56, "along b": 1.82, "at 14° from c": 1.86}, "birefringence_at_long_wavelengths": 0.262, "birefringence_at_589_nm": 0.291, "abbe_number": 29, "onset_of_direct_absorption_at_1_per_μm_eV": 4.65, "onset_above_band_gap_eV": 0.01, "onset_of_direct_absorption_at_10_per_μm_eV": 4.72, "direct_absorption_at_589_nm_per_μm": 0, "efficiency_of_an_ideal_solar_cell_0.5_μm_thick_by_direct_absorption_percent": 0.0}, "structure": {"cell": {"a": 20.683, "b": 6.544, "c": 12.877, "beta": 107.04}, "sites": [["Er", "8f", 0.1476, 0.0783, 0.2892], ["C", "8f", 0.0836, 0.4825, 0.0935], ["C", "8f", 0.1259, 0.3877, 0.9625], ["C", "8f", 0.132, 0.2319, 0.0376], ["C", "8f", 0.1545, 0.4129, 0.8707], ["C", "8f", 0.163, 0.0276, 0.0477], ["O", "8f", 0.0429, 0.0921, 0.7007], ["O", "8f", 0.0482, 0.1624, 0.3319], ["O", "8f", 0.1639, 0.4093, 0.341], ["O", "8f", 0.1703, 0.256, 0.8277], ["O", "8f", 0.1709, 0.058, 0.6395], ["O", "8f", 0.1794, 0.057, 0.4726], ["O", "8f", 0.2385, 0.4023, 0.6787], ["N", "8f", 0.0948, 0.4569, 0.5004], ["N", "8f", 0.1065, 0.2947, 0.1194], ["H", "8f", 0.0599, 0.4204, 0.6396], ["H", "8f", 0.0803, 0.3226, 0.4602], ["H", "8f", 0.2134, 0.2738, 0.6525], ["H", "8f", 0.2203, 0.4465, 0.7364], ["S", "4e", 0, 0.0319, 0.25]], "relaxed_in": "r²SCAN+rVV10", "starting_structure": "a measured one from the Crystallography Open Database"}, "ground_state": {"method": "r²SCAN+rVV10", "program": "our DFT code", "energy_above_hull_meV_per_atom": 98, "magnetic_order_without_4f_moments": "none"}, "notes_on_the_results": {"notes": ["Every transition is moved up by 0.88 eV, which makes the least direct gap 4.64 eV, as in HSE06. That is also its band gap.", "The transition across r²SCAN+rVV10's least direct gap, at the zone-boundary point k = (1, 0, 0), is forbidden or nearly so: its Kane energy 2|p|²/m is under 0.01 eV. The first transition at that point whose mean Kane energy is 1 eV or more lies 0.10 eV higher. But absorption is strong just above that gap, so the transition across the least direct gap doesn't describe the edge.", "Some polarisation reaches 1 per μm at 4.64 eV, and at 5.38 eV all of them do, a spread of 0.75 eV. The first polarisation lies at 6° from c and the last at 35° from a, 66° apart.", "Up to 12 eV, the mean ε₂, smoothed by 0.1 eV, has 6 peaks, of which the lowest in energy and the most prominent are 3.2 at 4.9 eV, 3.8 at 6.2 eV, 1.3 at 7.7 eV and 2.2 at 10.7 eV.", "The onsets share the error of HSE06's gap. In our tests on crystals other than halides to which it gave 4 to 6 eV, HSE06 missed 14 measured band gaps by 0.4 eV on average, nearly always too narrow, and 28 edges of absorption by as much, either way."]}, "run_times": {"this_property": ["Our DFT code, HSE06 single point with band energies (78 atoms, 9 k-points, bands at 5 k-points): 6.9 min on 32 vCPUs (AMD EPYC).", "Our DFT code, r²SCAN+rVV10 single point with independent-particle optics (78 atoms, 25 k-points, 396 bands, k·p interpolation between the k-points): 99 s on 16 vCPUs (AMD EPYC).", "Our DFT code, r²SCAN+rVV10 single point with independent-particle optics (78 atoms, 25 k-points, 1 k-point for the optics, 140 empty bands): 64 s on 16 vCPUs (AMD EPYC).", "Together these used 4.4 vCPU-hours."]}}